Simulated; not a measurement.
{"formula": "RuB2", "space_group": "Pmmn", "property": "relaxed structure and formation energy", "method": {"name": "r²SCAN", "program": "dft", "known_error": "On alloys and other crystals with few anions or none in our tests, it missed measured formation enthalpies by 0.05 eV per atom and volumes by 1.5% on average."}, "notes": ["A learned potential took the relaxation's first steps, and DFT finished it. No distortion of lower symmetry was looked for, except any that an order of spins or orbitals brings, so the crystal may be unstable against one.", "The hull is built from a list of measured and predicted phases of these elements, in the same method. Most of those were relaxed by a learned potential and then loosely by DFT, which in a few left the potential's cell as it was.", "In our tests the cohesive energies of 22 transition metals missed by 0.4 eV per atom on average, and a compound carries its elements' errors in proportion.", "The states at the Fermi level are averaged over about 0.1 eV.", "The formation energy is relative to hcp Ru and α-rhombohedral B."], "structure": {"origin_choice": 2, "cell": {"a": 2.867, "b": 4.644, "c": 4.038}, "sites": [["Ru", "2a", 0.25, 0.25, 0.1532], ["B", "4e", 0.25, 0.054, 0.6374]], "relaxed_in": "r²SCAN", "before_relaxation": {"source": "a measured one from the Crystallography Open Database", "space_group": "Pmmn", "origin_choice": 2, "cell": {"a": 2.865, "b": 4.645, "c": 4.045}, "sites": [["Ru", "2a", 0.25, 0.25, 0.1508], ["B", "4e", 0.25, 0.059, 0.639]]}}, "values": {"formation_energy_eV_per_atom": -0.312, "energy_above_hull_meV_per_atom": 0, "cohesive_energy_eV_per_atom": 6.54, "band_gap_eV": 0.0, "states_at_fermi_level_per_eV_per_atom": 0.18, "unenhanced_sommerfeld_coefficient_mJ_per_K2_per_mol_of_atoms": 0.43, "density_g_per_cm3": 7.58, "volume_Å3_per_atom": 8.96, "magnetic_order": "none", "dimensions_of_bonding": 3, "is_polar": false, "nearest_neighbours_Å": {"B–B": 1.82, "Ru–B": 2.16}, "neighbours": {"Ru": "8 B (2 at 2.16, 4 at 2.18 and 2 at 2.27 Å) and 6 Ru (2 at 2.87 and 4 at 3.00 Å)", "B": "3 B (1 at 1.82 and 2 at 1.88 Å) and 4 Ru (1 at 2.16, 2 at 2.18 and 1 at 2.27 Å)"}, "lowest_mixture_of_other_formulas": [{"formula": "Ru2B3", "space_group": "P6_3/mmc", "share_of_atoms": 0.833, "formation_energy_eV_per_atom": -0.357, "structure_is_from": "the Materials Project"}, {"formula": "B", "share_of_atoms": 0.167}], "energy_above_that_mixture_meV_per_atom": -14}, "measured": ["Measured at an unlisted temperature: a = 2.865 Å, b = 4.645 Å and c = 4.045 Å (Aronsson et al., Nature, 1962; COD 1510818). The relaxed volume is 0.1% smaller. In the measured cell, the relaxed fractional coordinates put every atom within 0.03 Å of its measured place.", "The measured bulk modulus is 281 GPa, with its pressure derivative fixed at 4, by x-ray diffraction under pressure (quoted by Chung et al., Applied Physics Letters, 2008).", "The measured Debye temperature is 720 K, from the low-temperature heat capacity, on a polycrystal (Singh et al., arXiv:1709.06954, 2017).", "The measured resistivity is about 22.5 μΩ cm, at 315 K, by electrical transport, on a polycrystal (Singh et al., arXiv:1709.06954, 2017).", "The measured electron–phonon coupling is 0.37, from the critical temperature, with a μ* of 0.1, by McMillan's formula, on a polycrystal (Singh et al., arXiv:1709.06954, 2017).", "The measured superconducting critical temperature is 1.5 K, by magnetic susceptibility, on a polycrystal (Singh et al., arXiv:1709.06954, 2017).", "The measured Sommerfeld coefficient is 1.65 mJ/K² per mole of formula units, from 0.085 to 3 K, from the heat capacity, on a polycrystal (Singh et al., arXiv:1709.06954, 2017).", "Measured: Sommerfeld coefficient 0.55 mJ/(K² mol of atoms) (from 0.085 to 3 K, from the heat capacity, on a polycrystal).", "Measured: band gap 0 eV (orthorhombic layered, puckered boron honeycomb, metallic, no gap).", "Measured: density 7.567 g/cm³ (X-ray).", "Measured: volume 8.97 Å³/atom (diffraction)."], "notes_on_the_results": {"notes": ["Learned potentials relaxed some other structures of this formula and put them higher, and DFT didn't calculate them, so one may still be lower. The nearest are in space groups P6_3/mmc and Pnma, and are estimated to lie about 25 and 130 meV per atom higher.", "The relaxed crystal is itself among the listed phases, one from the Materials Project, and the Materials Project or the COD lists a sample in its space group.", "No lower state came from starting with parallel spins.", "Its electrons could fill whole bands, but these overlap the next by at least 1.49 eV."]}, "run_times": {"relaxation_and_ground_state": ["r²SCAN single point, 5 runs (6 atoms): from 4 s (588 k-points, light settings) to 25 s (588 k-points, spin-polarised, light settings) on 4 vCPUs, summing to 62 s.", "r²SCAN relaxation (6 atoms, 672 k-points, 7 steps): 30 s on 4 vCPUs (Intel Xeon).", "r²SCAN single point with band energies (6 atoms, 784 k-points, bands at 624 k-points): 7 s on 16 vCPUs (AMD EPYC).", "Together these used 8.0 vCPU-minutes."]}}